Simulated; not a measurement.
{"formula": "TiCr3Ga2C2", "space_group": "P3m1", "property": "relaxed structure and formation energy", "method": {"name": "r²SCAN", "program": "dft", "known_error": "On magnetic metals in our tests, it missed measured formation enthalpies by 0.08 eV per atom and volumes by 2% on average. Its competing phases and elements may have used any of our builds. Put on one zero, their energies agreed within 0.13 meV per atom in nine of ten, but about one magnetic run in fifty ended in another state."}, "notes": ["A learned potential took the relaxation's first steps, and DFT finished it. No distortion of lower symmetry was looked for, except any that an order of spins or orbitals brings, so the crystal may be unstable against one.", "The hull is built from a list of measured and predicted phases of these elements, in the same method. Most of those were relaxed by a learned potential and then loosely by DFT, which in a few left the potential's cell as it was.", "In our tests the cohesive energies of 22 transition metals missed by 0.4 eV per atom on average, and a compound carries its elements' errors in proportion.", "The states at the Fermi level are averaged over about 0.1 eV.", "A label such as Cr1 counts that element's sites, in the structure's order.", "Our list of phases has no other structure of this formula, so none was compared.", "r²SCAN puts the magnetic metals Cr, Fe and Co too low in energy beside many of their compounds, so one that has been made can seem unstable, most of all where that element is among its competing phases. In our tests, the formation energies of CoSb, Co₂P, Zr₂Co, HfCo₂, FeGe, FeSi and Cr₃Si lay about 0.1 to 0.2 eV per atom above measured ones, but those of Pt's alloys with Cr or Fe (CrPt₃, FePt, FePt₃ and Fe₃Pt) lay about as far below.", "r²SCAN can give a metal moments that are too large, or that the real one lacks, and can choose the wrong order."], "caution": "Some of these results are doubtful; see the notes after them.", "values": {"formation_energy_eV_per_atom": -0.285, "energy_above_hull_meV_per_atom": 44, "cohesive_energy_eV_per_atom": 4.79, "band_gap_eV": 0.0, "states_at_fermi_level_per_eV_per_atom": 0.33, "unenhanced_sommerfeld_coefficient_mJ_per_K2_per_mol_of_atoms": 0.78, "density_g_per_cm3": 6.19, "volume_Å3_per_atom": 12.31, "magnetic_order": "antiferromagnetic", "kind_of_order_is_decided_in_this_method": false, "net_moment_μB_per_formula_unit": 0.0, "dimensions_of_bonding": 3, "is_polar": true, "nearest_neighbours_Å": {"Cr–C": 1.99, "Ti–C": 2.11, "Cr–Ga": 2.69}, "neighbours": {"Ti": "3 C at 2.11 Å, 3 Ga at 2.79 Å, 3 Cr at 2.80 Å and 6 Ti at 2.99 Å", "Cr1 and Cr2": "3 C at 2.01 Å, 9 Cr at 2.68 to 2.99 Å and 3 Ga at 2.72 Å", "Cr3": "3 C at 1.99 Å, 3 Ga at 2.69 Å, 3 Ti at 2.80 Å and 6 Cr at 2.99 Å", "Ga1": "6 Cr (3 at 2.69 and 3 at 2.72 Å) and 6 Ga at 2.99 Å [anticuboctahedron]", "Ga2": "3 Cr at 2.72 Å, 3 Ti at 2.79 Å and 6 Ga at 2.99 Å [anticuboctahedron]", "C1": "6 Cr at 2.01 Å [CCr₆ octahedron, angles 84 to 97°]", "C2": "3 Cr at 1.99 Å and 3 Ti at 2.11 Å [CCr₃Ti₃ octahedron, angles 86 to 98°]"}, "lowest_mixture_of_other_formulas": [{"formula": "Cr2GaC", "space_group": "P6_3/mmc", "share_of_atoms": 0.5, "formation_energy_eV_per_atom": -0.105, "structure_is_from": "the Materials Project"}, {"formula": "TiC", "space_group": "Fm-3m", "share_of_atoms": 0.25, "formation_energy_eV_per_atom": -0.98, "structure_is_from": "the Materials Project"}, {"formula": "CrGa", "space_group": "P4/mmm", "share_of_atoms": 0.25, "formation_energy_eV_per_atom": -0.126, "structure_is_by_analogy": true}], "energy_above_that_mixture_meV_per_atom": 44}, "structure": {"cell": {"a": 2.993, "c": 12.697}, "sites": [["Ti", "1a", 0, 0, 0], ["Cr", "1a", 0, 0, 0.3378], ["Cr", "1b", "1/3", "2/3", 0.499], ["Cr", "1b", "1/3", "2/3", 0.8269], ["Ga", "1a", 0, 0, 0.6643], ["Ga", "1b", "1/3", "2/3", 0.1724], ["C", "1c", "2/3", "1/3", 0.418], ["C", "1c", "2/3", "1/3", 0.9046]], "relaxed_in": "r²SCAN", "before_relaxation": {"source": "a calculated one from the Open Quantum Materials Database", "space_group": "P3m1", "cell": {"a": 2.923, "c": 12.669}, "sites": [["Ti", "1a", 0, 0, 0], ["Cr", "1a", 0, 0, 0.3366], ["Cr", "1b", "1/3", "2/3", 0.4992], ["Cr", "1b", "1/3", "2/3", 0.8232], ["Ga", "1a", 0, 0, 0.6603], ["Ga", "1b", "1/3", "2/3", 0.1758], ["C", "1c", "2/3", "1/3", 0.4175], ["C", "1c", "2/3", "1/3", 0.903]]}}, "notes_on_the_results": {"notes": ["Through its 3 C, Ti shares edges with 3 Cr, and corners with 6 Ti (Ti–C–Ti 90°) and 3 Cr. Through their 3 C, Cr1 and Cr2 each share edges with 3 Cr, and corners with 9 Cr (Cr–C–Cr 96 to 180°). Through its 3 C, Cr3 shares edges with 3 Ti, and corners with 3 Ti and 6 Cr (Cr–C–Cr 98°). That count leaves out Ga.", "The formation energy is relative to ω-Ti (lower in r²SCAN than its usual form), antiferromagnetic bcc Cr, α-Ga and graphite.", "The magnetic order is undecided, since the lowest states are too close to rank with confidence."]}, "run_times": {"relaxation_and_ground_state": ["The learned potential PET-OMat, first guess at the structure, which DFT may not use (8 atoms): 10 s on 4 vCPUs (AMD EPYC).", "r²SCAN single point, 15 runs (8 atoms): from 10 s (441 k-points, light settings) to 36 s (972 k-points, spin-polarised) on 4 vCPUs (AMD EPYC), summing to 4.4 min.", "r²SCAN single point, 15 runs (16 atoms, spin-polarised): from 12 s (338 k-points, light settings) to 65 s (384 k-points, light settings) on 16 vCPUs, summing to 7.4 min.", "r²SCAN relaxation, with its SCF unconverged (8 atoms, 441 k-points, spin-polarised): 77 s on 16 vCPUs (AMD EPYC).", "r²SCAN relaxation (8 atoms, 441 k-points, spin-polarised, 10 steps): 6.0 min on 16 vCPUs (AMD EPYC).", "r²SCAN relaxation, 4 runs (16 atoms, spin-polarised): from 37 s (576 k-points, 4 steps) to 54 s (180 k-points, 11 steps) on 16 vCPUs (AMD EPYC), summing to 3.0 min.", "r²SCAN single point with band energies (16 atoms, 576 k-points, bands at 122 k-points, spin-polarised): 34 s on 16 vCPUs (AMD EPYC).", "Together these used 5.2 vCPU-hours."]}}